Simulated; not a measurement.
{"formula": "BaSc2As2", "space_group": "I4/mmm", "property": "magnetic ground state among collinear orders", "method": {"name": "r²SCAN+rVV10", "program": "dft", "known_error": "On metals with no moment on V to Ni or in an f shell in our tests, it told rightly whether a magnet has a net moment or is an antiferromagnet in 4 of 7, gave moments to 7 of 18 that have no magnetic order, and made weak magnets' moments several times too large. Its competing phases and elements may have used any of our builds. Put on one zero, their energies agreed within 0.13 meV per atom in nine of ten, but about one magnetic run in fifty ended in another state."}, "notes": ["The moments are spins alone, and a site's is that within a sphere whose radius is about 0.4 of its atom's shortest bond.", "r²SCAN+rVV10 can give a metal moments that are too large, or that the real one lacks, and can choose the wrong order."], "caution": "Some of these results are doubtful; see the notes after them.", "structure": {"cell": {"a": 4.41, "c": 13.724}, "sites": [["Ba", "2a", 0, 0, 0], ["Sc", "4d", 0, 0.5, 0.25], ["As", "4e", 0, 0, 0.3659]], "relaxed_in": "r²SCAN+rVV10", "starting_structure": "a calculated one from the Alexandria database"}, "values": {"magnetic_order": "antiferromagnetic", "kind_of_order_is_decided_in_this_method": true, "net_moment_μB_per_formula_unit": 0.0, "site_moments_μB": {"Sc": [0.42, -0.42]}, "list_of_orders": [{"order": "the ground state's order (spins opposed in none of the Sc–Sc pairs at 3.12 Å and all at 6.86 Å)", "energy_meV_per_magnetic_atom": -5.2}, {"order": "parallel spins", "energy_meV_per_magnetic_atom": 0}, {"order": "spins opposed in none of the Sc–Sc pairs at 3.12 Å and half at 6.86 Å", "energy_meV_per_magnetic_atom": 0.2}, {"order": "spins opposed in 1/4 of the Sc–Sc pairs at 3.12 Å and all at 6.86 Å (0.3 μB on Sc)", "energy_meV_per_magnetic_atom": 23}]}, "ground_state": {"method": "r²SCAN+rVV10", "program": "dft", "energy_above_hull_meV_per_atom": 70}, "notes_on_the_results": {"notes": ["By their coarse meshes of k-points, the list's energies can be several meV off.", "Spins are parallel out to 6.24 Å, and opposed in all of the Sc–Sc pairs at 6.86 Å and in none at 6.97 Å. The spins form alternating (001) layers, 6.9 Å apart.", "This is the lowest state found from ten collinear starts. The list's distances and energies, per Sc, are from rougher runs with fewer k-points, on the structure relaxed from parallel spins. With the full k-points, and relaxed only where that promised a gain, this state lies 6.4 meV per Sc below parallel spins. Relaxing this order promised next to no gain, so its structure is the one to which the parallel start relaxed. The list leaves out further states, from +27 up."]}}